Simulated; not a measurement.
{"formula": "FePO4", "space_group": "I-4", "property": "effective masses", "method": {"name": "r²SCAN+U without spin–orbit coupling or phonons, as the bare bands' conductivity masses, averaged over each edge's carriers at 300 K", "program": "The DFT code and BoltzTraP2 26.3.1"}, "notes": ["A carrier's mass is the harmonic mean over directions.", "The distance to the next band is the least at one k-point, among the states within 0.1 eV of the edge.", "The moments are held in their order, which a real crystal may have lost at 300 K. Another order, even of nearly the same energy, can halve or double a heavy mass.", "Values are capped at 50 mₑ. A heavier mass is only rough, and the interpolation's noise can make it far too light.", "These masses can depend strongly on the U, and with the same U two codes differed by a quarter in one of our tests. Real carriers in such a crystal may hop as small polarons, which are left out.", "The remaining notes are on the crystal's structure and ground state.", "In our tests on oxides, the gap in r²SCAN with a U missed measured ones by 0.5 eV on average, and was about as often too wide as too narrow.", "r²SCAN+U can choose the wrong magnetic order, or give one to a crystal that really has none."], "caution": "Some of these results are doubtful; see the notes after them.", "values": {"electron_mass_mₑ": 16, "electron_masses_by_direction_mₑ": {"in the ab plane": 11, "along c": "over 50"}, "electron_density_of_states_mass_mₑ": 28, "effective_density_of_conduction_states_at_300_K_per_cm3": 3.8e+21, "distance_to_the_next_conduction_band_of_its_spin_eV": 0.0, "hole_mass_mₑ": 20, "hole_masses_by_direction_mₑ": {"in the ab plane": 15, "along c": "over 50"}, "hole_density_of_states_mass_mₑ": 16, "effective_density_of_valence_states_at_300_K_per_cm3": 1.7e+21, "distance_to_the_next_valence_band_of_its_spin_eV": 0.0}, "structure": {"cell": {"a": 5.107, "c": 7.636}, "sites": [["Fe", "2a", 0, 0, 0], ["P", "2c", 0, 0.5, 0.25], ["O", "8g", 0.1151, 0.281, 0.1361]], "relaxed_in": "r²SCAN+U (U = 2.5 eV on Fe)", "starting_structure": "a calculated one from the Alexandria database"}, "ground_state": {"method": "r²SCAN+U", "program": "dft", "energy_above_hull_meV_per_atom": 28, "magnetic_order": "antiferromagnetic"}, "notes_on_the_results": {"notes": ["Electrons: 10.9 mₑ in the ab plane and 1600 along c, with a harmonic mean of 16.4. Their density-of-states mass, with all bands and valleys, is 28.5 mₑ. At the edge's own wavevector, the next band of its spin lies 0.21 eV higher. Among the states within 0.1 eV of the edge, that vertical distance falls to zero.", "Holes: 15.0 mₑ in the ab plane and 72 along c, with a harmonic mean of 20.4. Their density-of-states mass, with all bands and valleys, is 16.4 mₑ. At the edge's own wavevector, the next band of its spin lies 0.29 eV lower. Among the states within 0.1 eV of the edge, that vertical distance falls to zero.", "The magnetic cell is twice as large as the crystal's primitive cell. That folds the bands, so the next band can be the same one, brought from another wavevector.", "The remaining notes are on the crystal's structure and ground state.", "The crystal lies 28 meV per atom above another structure of this formula, one from the Materials Project in space group P-1.", "Another structure of this formula, a measured one (COD 1518115) in space group P3_121, lies 11 meV per atom below the crystal."], "on_the_method": {"known_error": "We have no test on magnets or on bands as narrow as its electrons' and holes', whose masses depend strongly on the functional and the U, and whose real carriers often hop as small polarons."}}, "run_times": {"this_property": ["r²SCAN+U single point with band energies, 5 runs (12 atoms, 200 k-points, spin-polarised): from 12 s (bands at 43 k-points) to 55 s (bands at 320 k-points) on 16 vCPUs (Intel Xeon), summing to 2.8 min.", "BoltzTraP2, band interpolation and Boltzmann transport (12 atoms, 16 bands, 319 irreducible k-points): 7 s on 4 vCPUs (AMD EPYC).", "Together these used 46 vCPU-minutes."]}}